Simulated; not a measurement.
{"formula": "Co2Ti3W(PO4)6", "space_group": "R3", "property": "orbital make-up of the electronic states", "method": {"name": "r²SCAN+U (U = 2.3 eV on Co, 1.4 eV on Ti and 3 eV on W), with Löwdin's projections of the states", "program": "our DFT code", "known_error": "In our tests on eleven compounds of Cr to Ni, VASP's U, which acts on other orbitals than our DFT code's, gave the d states 1 to 9 points more of the valence edge, in one made the lowest empty state another band's, and moved the d states' centre up by up to 0.4 eV and the anion's p down by up to 0.6 in the five where those were compared, while another choice of orbitals often changes a share by 10 to 60% of itself."}, "notes": ["Our DFT code projects the states on free atoms' orbitals, made orthogonal by Löwdin's method, and our own script averages over energy, so counts and shares are approximate.", "A shell's centre is the mean energy of the middle 80% of its filled states, over all its element's atoms, and its marks are the means around their 10% and 90% points. Its count includes its share of the bonds, so a formally empty shell has one too.", "What a shell has below the lowest energy that is counted, as in the 2s bands of N, O and F, is left out, so its count can be short.", "Energies are from the valence-band top, and states are counted down to −12 eV. A shell may have gaps between its marks, so its centre is a mean and needn't be a level. Weight in a distant band can pull a mark far out, and the centre too.", "The U lowers the filled states of the shell that it acts on and raises the empty ones, so these figures depend on its size.", "The shares of the highest filled and the lowest empty state are means over any states that are degenerate with them. Those within 0.3 eV can differ, since a flatter band nearby can outweigh that state.", "The rest of the states lies in shells that aren't named, such as most elements' outer s, or in no orbital, as between the atoms. Most metals' empty p shells aren't projected on, so their neighbours' counts and shares take in part of that weight.", "These states are calculated without spin–orbit coupling, which would split W 5d.", "The remaining notes are on the crystal's structure and ground state.", "The gap in r²SCAN+U may be too narrow, but a U on Mo or W can also open a gap in a crystal that is really a metal.", "The magnetic orders were compared without spin–orbit coupling, which is strong on W, and can change which is lowest.", "r²SCAN+U can choose the wrong magnetic order, or give one to a crystal that really has none."], "caution": "The crystal's structure or ground state is in some doubt; see the notes after the results.", "values": {"filled_shells": {"Co 3d": {"electrons_per_atom": 7.2, "centre_eV": -4.52, "lower_mark_eV": -7.2, "upper_mark_eV": -2.4}, "Ti 3d": {"electrons_per_atom": 1.9, "centre_eV": -5.61, "lower_mark_eV": -9.4, "upper_mark_eV": -0.7}, "W 5d": {"electrons_per_atom": 3.9, "centre_eV": -3.11, "lower_mark_eV": -8.5, "upper_mark_eV": -0.2}, "P 3p": {"electrons_per_atom": 1.0, "centre_eV": -7.63, "lower_mark_eV": -8.8, "upper_mark_eV": -4.7}, "O 2p": {"electrons_per_atom": 5.0, "centre_eV": -5.4, "lower_mark_eV": -9.0, "upper_mark_eV": -3.0}}, "shares_within_0.3_eV_of_the_valence_band_top_percent": {"W 5d": 43, "Ti 3d": 26, "O 2p": 24, "Co 3d": 2, "P 3p": 2, "the rest": 3}, "shares_within_0.3_eV_of_the_conduction_band_bottom_percent": {"Ti 3d": 76, "O 2p": 12, "Co 3d": 7, "P 3p": 1, "the rest": 4}, "shares_of_the_highest_filled_state_percent": {"Ti 3d": 73, "O 2p": 12, "W 5d": 7, "Co 3d": 4, "P 3p": 1, "the rest": 4}, "shares_of_the_lowest_empty_state_percent": {"Ti 3d": 79, "O 2p": 11, "Co 3d": 4, "P 3p": 1, "the rest": 5}, "other_spins_edge_below_the_valence_band_top_eV": 2.47, "other_spins_edge_above_the_conduction_band_bottom_eV": 0.09, "top_and_bottom_have_opposite_spins": false}, "structure": {"cell": {"a": 8.657, "c": 20.544}, "sites": [["Co", "3a", 0, 0, -0.0015], ["Co", "3a", 0, 0, 0.4948], ["Ti", "3a", 0, 0, 0.1358], ["Ti", "3a", 0, 0, 0.3493], ["Ti", "3a", 0, 0, 0.6419], ["W", "3a", 0, 0, 0.8594], ["P", "9b", 0.0086, 0.2973, 0.2446], ["P", "9b", 0.0391, 0.6711, 0.4135], ["O", "9b", 0.0275, 0.198, 0.3033], ["O", "9b", 0.0094, 0.8338, 0.4164], ["O", "9b", 0.021, 0.1964, 0.9257], ["O", "9b", 0.1308, 0.6752, 0.476], ["O", "9b", 0.1329, 0.4652, 0.849], ["O", "9b", 0.1541, 0.6803, 0.3545], ["O", "9b", 0.1641, 0.6875, 0.7365], ["O", "9b", 0.173, 0.4877, 0.2393]], "relaxed_in": "r²SCAN+U (U = 2.3 eV on Co, 1.4 eV on Ti and 3 eV on W)", "starting_structure": "a calculated one from the Materials Project"}, "ground_state": {"method": "r²SCAN+U", "program": "our DFT code", "energy_above_hull_meV_per_atom": 25, "magnetic_order": "ferrimagnetic", "kind_of_order_is_decided_in_this_method": false}, "notes_on_the_results": {"notes": ["The remaining notes are on the crystal's structure and ground state.", "The lowest calculated mixture of competing phases rests on the fitted energy of Co, with which that metal's compounds are usually off by 0.1 eV for each of its atoms, and seldom by over 0.3. Alloys and other metal-rich compounds of Co are left out in r²SCAN+U, and one of them might lower the mixture.", "The magnetic order is undecided, since the lowest states are too close to rank with confidence.", "The electrons with a U may settle in several states, and this is the lowest that a search found in this cell."]}, "run_times": {"this_property": ["Our DFT code, r²SCAN+U single point with density of states (36 atoms, 4×4×4 k-mesh, 8×8×8 k-mesh for the density of states, spin-polarised): 12 min on 16 vCPUs (AMD EPYC)."]}}